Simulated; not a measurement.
{"formula": "Tb4Ir7Ge6", "space_group": "Im-3m", "property": "plasma frequency and Fermi velocity", "method": {"name": "r²SCAN", "program": "Our DFT code and BoltzTraP2 26.3.1", "known_error": "In our tests on 28 metals, its plasma frequencies missed the measured ones by 13% in the median and were mostly too high, most of all in the magnets Fe and FeSn, at 1.7 and 2.6 times the measured."}, "notes": ["BoltzTraP2 interpolated the bands from 35 irreducible k-points. The sums over the Fermi surface are at 300 K, without spin–orbit coupling. The plasma frequency is Drude's, unscreened. All electrons are taken to have one mean free path λ, which isn't calculated. Correlations that make electrons heavier are left out.", "The remaining notes are on the crystal's structure and ground state.", "Tb is calculated as trivalent, with its 4f electrons held in the core, so their moment and levels are left out. Its PAW file is pslibrary's, regenerated with an added f projector that was set by agreement with VASP.", "The ground state's values with spin–orbit coupling are our DFT code's without it, plus the changes that VASP finds in r²SCAN, since our DFT code can't add it with our PAW files that hold 4f electrons in the core."], "structure": {"cell": {"a": 8.369}, "sites": [["Tb", "8c", 0.25, 0.25, 0.25], ["Ir", "2a", 0, 0, 0], ["Ir", "12d", 0.25, 0, 0.5], ["Ge", "12e", 0.3203, 0, 0]], "relaxed_in": "r²SCAN", "starting_structure": "a calculated one from the Materials Project"}, "values": {"plasma_frequency_eV": 2.48, "rms_fermi_velocity_1e5_m_per_s": 3.67, "resistivity_times_mean_free_path_1e-16_ohm_m2": 32.1}, "ground_state": {"method": "r²SCAN", "program": "our DFT code", "energy_above_hull_meV_per_atom": 0, "magnetic_order_without_4f_moments": "none"}, "notes_on_the_results": {"notes": ["On their own k-mesh, these sums have 0.30 states per eV and atom at the Fermi level."]}, "run_times": {"this_property": ["Our DFT code, r²SCAN single point with band energies (17 atoms, 6×6×6 k-mesh, bands at 20 k-points): 21 s on 4 vCPUs (AMD EPYC).", "Our DFT code, r²SCAN single point with band energies, 2 runs (17 atoms, 6×6×6 k-mesh): 11 s (bands at 35 k-points) and 40 s (bands at 320 k-points) on 16 vCPUs (AMD EPYC).", "BoltzTraP2, band interpolation and Boltzmann transport, 2 runs (17 atoms, 6 bands): 2 s (35 irreducible k-points) and 3 s (20 irreducible k-points) on 4 vCPUs (AMD EPYC).", "Together these used 15 vCPU-minutes."]}}